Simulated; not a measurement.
{"property": "capture of carriers at a defect's level", "host": "4H-SiC", "formula": "SiC", "space_group": "P6_3mc", "defect": "As on a site of Si next to vanadium (V, which isn't a vacancy) on a site of Si", "symbol": "As_Si–V_Si", "level": "(+2/+1)", "lies_on": "the hexagonal site of Si and the quasi-cubic site of Si", "series": ["Capture at the levels of As_Si–V_Si in 4H-SiC", "Capture at the (+2/+1) level of As_Si in 4H-SiC, alone and with a neighbouring defect", "Capture at the (+2/+1) level of V_Si in 4H-SiC, alone and with a neighbouring defect"], "method": "Every value is calculated by DFT, and not measured, in our plane-wave PAW DFT code. Each is under its method's name: the screened hybrid HSE06; DD-r²SCAN, which is r²SCAN with a share of 1/ε∞ = 0.151 of unscreened exact exchange; the middle-range hybrid HISS; or plain r²SCAN, whose gap is too narrow. The cell has 160 sites, on r²SCAN's lattice, with a shifted 2×2×2 k-mesh and smooth cutoffs centred on 390 eV (HSE06, DD-r²SCAN, HISS and r²SCAN). Each charge's start came from a search of many sites, shapes and spins in r²SCAN and HSE06, on an earlier build. HSE06 relaxed those starts. To find two states that a downhill path joins, one charge's structure is then given the other charge and relaxed. Each method relaxed both states at those spins, and followed each along the line through the minima, with closed shells kept unpolarised. Lower electronic states were searched for at both minima's structures, and not at the other points. The points take a looser SCF tolerance than the default, which moved a test's energy by under 0.2 meV. Where the carrier leaves its orbital on the defect, the difference of the two curves is extended as a straight line. Levels have Kumagai and Oba's correction (Phys. Rev. B 89, 195205), and count from that method's own band edges. The ions beyond the cell are added, as a second vibration that a point charge displaces, to the relaxation energies, Huang–Rhys factors, light, barriers and cross-sections. Cross-sections follow Alkauskas, Yan and Van de Walle (Phys. Rev. B 90, 075202), on each method's anharmonic curves. All take HSE06's electron–phonon coupling with the bands within 26 meV of the edge, uncorrected for the cell's charge, and a point charge's Sommerfeld factor at HSE06's harmonic mean mass. That analysis is by our own code. There is no spin–orbit coupling, dispersion term, vibrational entropy or narrowing of the gap by vibrations.", "lab_check": {"result": "This kind missed most of the marks that were set before it was compared with measurements. Only its levels passed. The figures are HSE06's, mostly for Si, Ge and GaN, and no gate oxide or silicon nitride was checked.", "levels": "Passed in HSE06 and DD-r²SCAN, and missed in the other two. 55 of 57 were found, and missed by 0.13 eV on average (10% of the gap), and by up to 0.67. DD-r²SCAN's missed by 0.13, HISS's by 0.18 and r²SCAN's by 0.28. Differences within a host missed by 0.14 eV, which is 90% of their mean size, though those over 0.2 eV had the right sign in 93% of pairs. The only three in oxides (Ga₂O₃ and ZnO) were all about 0.4 eV too shallow (34 to 71% of their depth). HSE06's gaps of GaN and AlN are 8% too narrow, and the other hybrids' 5 to 16% too wide. Oxides' gaps may be further off.", "relaxation_energies": "Missed. 20 were too large by 0.17 eV on average (53% of the measured mean), as an offset and not a factor, and the other hybrids' were larger still. In GaN about 0.07 eV of that comes from how the measured ones are defined. Changes within a host were good to 28%, and those over 0.1 eV had the right sign in 96% of pairs. Ten phonon energies were 37% too low, largely as they leave out the ions beyond the cell.", "light": "Missed. All 16 energies were too low, by 0.45 eV on average (17%; DD-r²SCAN's missed by 12% and HISS's by 11%) and by up to 1.3 in ZnO, though changes over 0.2 eV within a host all had the right sign. Ten widths in GaN were within 11% on average, but their order was unreliable.", "cross_sections": "Missed badly. 30 of 44 got a value. The 16 that release under three times their relaxation energy were off by a median factor of 10, and by up to 10⁵. The other 14 were off by a median factor of about 6,000, and by up to 10¹⁰ or more, nearly all too low, as were all 7 at attractive centres.", "barriers": "Missed. The cross-sections' own had a value for only 11, which missed by 0.02 eV on average, or as much as their size. Of the 16 classical barriers on the curves, 8 were under 0.1 eV, and the rest were 0.12 to 2.3 eV. So a high barrier or a small cross-section here doesn't show that the real capture is slow."}, "known_error": "A random sample, of 69 levels of 25 defects, was repeated in HSE06 in a cell about twice as large, at one k-point. In gaps over 2 eV the levels moved by 0.3% of the gap on average, the relaxation energies by 1.5% of their mean and the barriers by 5% of theirs. In narrower gaps those were 1.3%, 7% and 27%, the last mostly in a few cases. Cross-sections typically moved under twofold, but at worst by over 10⁵ (in Ge). By the later, fuller set of those repeats, about one in nine distances between the minima, and one in seven Huang–Rhys factors, moved by 10% or more. Searching 26 crossings in all coordinates changed their barriers by about 20% of their mean, and lowered 5 by over 0.1 eV. In a small cell, VASP's HSE06 repeated 172 sums of the two relaxation energies to 0.3% of their mean in the wider gaps, and to 0.5% in the narrower. In one more it ended in another electronic state, and was 55% higher. A barrier that rests on an extended curve is rough. Searching 61 defects again, with three times the random moves, found a lower state at 7 of their 183 stable charges (4%).", "definitions": "Q is the mass-weighted distance along the straight line from the higher charge's minimum (x = 0) to the lower's (x = 1). A charge's relaxation energy is its energy at the other's structure above its own minimum. Its phonon energy is from the cell's curvature along Q about that minimum, and its Huang–Rhys factor counts the phonons in its relaxation. A barrier on the curves is the least classical energy at which the two states meet, with the carrier at its band's edge. Tunnelling or a crossing off the line can make a real activation energy far lower, and a repulsive centre's field adds to it. Marcus's is (released − λ)²/4λ, for the mean relaxation energy λ, where the two are within twofold. A capture is inverted if it releases more than the final charge's relaxation energy. Light's energies are vertical ones, between the level and that band's edge. They're given where they lie in the gap and both charges keep the carrier on the defect, and don't show that it glows. A width is at half height, for a Gaussian. It takes one vibration along the line for all those in the cell, and so is narrower than they would give wherever soft and stiff ones both take part. A cross-section is for direct capture by many phonons alone, into one final structure, and is the coefficient over √(3kT/m), with the density-of-states mass. It leaves out capture through excited or hydrogen-like states, other vibrations, Auger capture and light, so a real one can be far larger. The carrier is taken to be in its band, though many oxides trap holes by themselves. A host's atom between the sites, with an empty site beside it, has sometimes just swung aside by about 1 Å, with its bonds whole. A small v is a vacancy.", "notes_with_values_in_HSE06_unless_they_name_another_method": ["Some of these results are doubtful; see the notes after them."], "band_gap_eV": {"HSE06": 3.14, "DD-r²SCAN": 3.5, "HISS": 3.68, "r²SCAN": 2.61}, "level_above_valence_band_eV": {"HSE06": 0.56, "DD-r²SCAN": 0.7, "HISS": 0.5, "r²SCAN": 0.49}, "distance_between_the_minima_u½Å": {"HSE06": 0.64, "DD-r²SCAN": 0.65, "HISS": 0.66, "r²SCAN": 0.62}, "longest_move_of_an_atom_Å": {"HSE06": 0.06, "DD-r²SCAN": 0.06, "HISS": 0.07, "r²SCAN": 0.06}, "part_of_each_relaxation_energy_from_ions_beyond_the_cell_eV": 0.09, "states": [{"charge": 2, "net_spin_μB": 0, "structure_in_HSE06": "One As lies on a 4-fold site of Si, with 4 C at 1.92 to 1.93 Å. One V lies on a 4-fold site of Si, with 4 C at 1.89 to 1.96 Å. Those two atoms are 3.17 Å apart.", "relaxation_energy_eV": {"HSE06": 0.34, "DD-r²SCAN": 0.34, "HISS": 0.38, "r²SCAN": 0.3}, "phonon_energy_meV": {"HSE06": 73, "DD-r²SCAN": 72, "HISS": 76, "r²SCAN": 69}, "Huang_Rhys_factor": {"HSE06": 4.2, "DD-r²SCAN": 4.3, "HISS": 4.5, "r²SCAN": 3.8}}, {"charge": 1, "net_spin_μB": 1, "structure_in_HSE06": "One As lies on a 4-fold site of Si, with 4 C at 1.91 to 1.93 Å. One V lies on a 4-fold site of Si, with 4 C at 1.94 to 2.01 Å. Those two atoms are 3.17 Å apart.", "relaxation_energy_eV": {"HSE06": 0.34, "DD-r²SCAN": 0.35, "HISS": 0.39, "r²SCAN": 0.3}, "phonon_energy_meV": {"HSE06": 72, "DD-r²SCAN": 71, "HISS": 75, "r²SCAN": 68}, "Huang_Rhys_factor": {"HSE06": 4.3, "DD-r²SCAN": 4.4, "HISS": 4.7, "r²SCAN": 3.9}}], "electron_capture": {"reaction": "As_Si–V_Si(+2) + e⁻ → As_Si–V_Si(+1)", "centre": "attractive", "energy_released_eV": {"HSE06": 2.58, "DD-r²SCAN": 2.8, "HISS": 3.18, "r²SCAN": 2.12}, "barrier_rests_on_an_extended_curve_in": "DD-r²SCAN, HISS and r²SCAN", "barrier_on_the_curves_eV": {"HSE06": "over 2.5", "DD-r²SCAN": "over 2.5", "HISS": "over 2.5", "r²SCAN": "over 2.5"}, "Marcus's_barrier_eV": {"HSE06": "over 2.5", "DD-r²SCAN": "over 2.5", "HISS": "over 2.5", "r²SCAN": "over 2.5"}, "emitted_light_eV": {"HSE06": 2.23, "DD-r²SCAN": 2.46, "HISS": 2.79, "r²SCAN": 1.82}, "its_width_at_0_K_eV": {"HSE06": 0.4, "DD-r²SCAN": 0.4, "HISS": 0.43, "r²SCAN": 0.37}, "absorbed_light_that_frees_the_carrier_eV": {"HSE06": 2.92, "DD-r²SCAN": 3.15, "HISS": 3.56, "r²SCAN": 2.42}, "doubts_on_the_cross_section": "In HSE06 the capture releases over three times its relaxation energy, where one vibration gives far too little, and other routes usually take over. An attractive centre often captures much faster through its hydrogen-like states.", "direct_multiphonon_cross_section_at_300_K_cm²": {"HSE06": "under 1e-24", "DD-r²SCAN": "under 1e-24", "HISS": "under 1e-24", "r²SCAN": "under 1e-24"}, "in_HSE06": {"coupling_eV_per_u½Å": 0.03, "coupling_taken_at": "As_Si–V_Si(+1)", "Sommerfeld_factor_at_300_K": 19.0}}, "hole_capture": {"reaction": "As_Si–V_Si(+1) + h⁺ → As_Si–V_Si(+2)", "centre": "repulsive", "energy_released_eV": {"HSE06": 0.56, "DD-r²SCAN": 0.7, "HISS": 0.5, "r²SCAN": 0.49}, "barrier_on_the_curves_eV": {"HSE06": 0.04, "HISS": 0.01, "r²SCAN": 0.03}, "Marcus's_barrier_eV": {"HSE06": 0.04, "DD-r²SCAN": 0.09, "HISS": 0.01, "r²SCAN": 0.03}, "emitted_light_eV": {"HSE06": 0.22, "DD-r²SCAN": 0.36, "HISS": 0.13, "r²SCAN": 0.18}, "absorbed_light_that_frees_the_carrier_eV": {"HSE06": 0.91, "DD-r²SCAN": 1.05, "HISS": 0.89, "r²SCAN": 0.79}, "doubts_on_the_cross_section": "The coupling along the line is very weak, as it is where symmetry forbids it, so other vibrations, or a band just past the edge, may carry the capture.", "direct_multiphonon_cross_section_at_300_K_cm²": {"HSE06": 2.2e-20, "DD-r²SCAN": 1e-20, "HISS": 3e-20, "r²SCAN": 2.4e-20}, "its_range_among_the_hybrids_in_decades": 0.5, "in_HSE06": {"coupling_eV_per_u½Å": 0.0027, "coupling_taken_at": "As_Si–V_Si(+2)", "Sommerfeld_factor_at_300_K": 0.0028, "coefficient_at_300_K_cm³_per_s": 2e-13, "cross_section_cm²": {"150 K": 3.6e-21, "450 K": 5.1e-20}, "its_activation_energy_near_300_K_eV": 0.06}}, "agreement_between_methods": {"the_level_lies": {"in the gap's lower half": "HSE06, DD-r²SCAN, HISS and r²SCAN"}, "the_lower_barrier_on_the_curves_is": {"the hole's": "HSE06, DD-r²SCAN, HISS and r²SCAN"}, "the_electron's_capture_is": {"inverted": "HSE06, DD-r²SCAN, HISS and r²SCAN"}, "the_hole's_capture_is": {"inverted": "HSE06, DD-r²SCAN, HISS and r²SCAN"}, "range_of_λ_among_the_hybrids_as_percent_of_its_mean": 11}, "atoms_in_HSE06": {"orbital_that_takes_the_carrier": "By Löwdin's projections at x = 0.5 and one k-point, which can make like atoms differ, it has 80% on V1 (mostly d), and 1% on the half of the atoms that is furthest from the defect.", "bonds_and_near_distances_that_change_most_Å_from_+2_to_+1": ["C1–V1 1.893 → 1.962", "C7–V1 1.958 → 2.012", "Si1–C1 1.915 → 1.871", "C3–V1 1.903 → 1.944", "Si2–C3 1.905 → 1.865", "C2–Si3 1.905 → 1.866"], "columns": "atom | place at x = 0, in Å from the defect's middle | move to x = 1, in Å | moments at x = 0 and 1, in μB | Bader charges likewise", "nearest_atoms": ["As1 | 0.78 0.45 1.30 | -0.01 -0.01 0.01 | 0.00 0.01 | 1.45 1.44", "V1 | -0.78 -0.45 -1.30 | 0.02 0.01 -0.03 | 0.00 0.94 | 1.75 1.68", "C1 | -2.35 -1.36 -1.86 | -0.04 -0.02 -0.03 | 0.00 0.00 | -2.40 -2.56", "C2 | -0.77 1.37 -1.86 | -0.01 0.06 -0.01 | 0.00 -0.01 | -2.42 -2.56", "C3 | 0.80 -1.35 -1.86 | 0.04 -0.04 -0.01 | 0.00 -0.01 | -2.42 -2.56", "C4 | 2.34 -0.46 0.65 | 0.00 0.00 0.00 | 0.00 0.00 | -2.35 -2.37", "C5 | 0.77 2.26 0.65 | 0.00 0.00 0.00 | 0.00 0.00 | -2.35 -2.37", "C6 | 0.77 0.44 3.23 | 0.01 0.00 0.01 | 0.00 0.00 | -2.33 -2.37", "C7 | -0.80 -0.46 0.66 | 0.01 0.01 0.03 | 0.00 0.00 | -2.03 -2.10", "Si1 | -2.32 -1.34 -3.78 | -0.01 -0.01 0.02 | 0.00 0.01 | 2.85 2.86", "Si2 | 0.77 -3.15 -1.21 | 0.01 0.00 -0.01 | 0.00 0.01 | 2.86 2.87", "Si3 | -2.34 2.24 -1.21 | 0.01 0.01 -0.01 | 0.00 0.01 | 2.86 2.87"]}, "curves_in_HSE06": {"columns": "x | Q in u½Å | the cell's energy in eV above its own minimum, of As_Si–V_Si(+2) | of As_Si–V_Si(+1). Brackets mark a point that the curve leaves out, as one charge's electrons are changing their state there or before it, and a dash one that wasn't obtained.", "points": ["-3.04 | -1.95 | 2.610 | 4.309", "-2.26 | -1.45 | 1.409 | 2.778", "-1.50 | -0.96 | 0.608 | 1.621", "-0.74 | -0.47 | 0.144 | 0.777", "0.00 | 0.00 | 0.000 | 0.256", "0.25 | 0.16 | 0.016 | 0.143", "0.50 | 0.32 | 0.064 | 0.064", "0.75 | 0.48 | 0.143 | 0.016", "1.00 | 0.64 | 0.253 | 0.000", "1.74 | 1.12 | 0.754 | 0.138", "2.55 | 1.64 | 1.582 | 0.597", "3.38 | 2.17 | 2.730 | 1.396", "4.26 | 2.74 | 4.256 | 2.595"]}, "host_crystal": {"primitive_cell_Å": ["3.0779 0.0000 0.0000", "-1.5390 2.6655 0.0000", "0.0000 0.0000 10.0772"], "supercell_matrix": [[0, 4, 0], [2, -1, -1], [-5, -2, 0]], "nearest_image_Å": 12.3, "means_over_directions_in_r²SCAN": {"optical_permittivity": 6.64, "static_permittivity": 10.0, "mean_longitudinal_optical_phonon_meV": 121}, "masses_of_one_band_and_valley_in_HSE06": {"electron": {"density_of_states": 0.35, "harmonic_mean": 0.34}, "hole": {"density_of_states": 1.6, "harmonic_mean": 0.68}}}, "notes_on_the_results": {"notes_with_values_in_HSE06_unless_they_name_another_method": ["In the search for starts this pair at +2 lay above its separated parts at every Fermi level, so there it isn't bound, and would last only while they can't move."]}, "run_times": ["HSE06 relaxation and search for lower electronic states in our DFT code, 3 runs (160 atoms): 23 to 37 s each on one H100.", "HSE06 in our DFT code: both charges' relaxations, the points of both curves, and the searches for lower electronic states (160 atoms): 243 s on one H100.", "HSE06 relaxation of the perfect supercell, and band edges in the primitive cell, in our DFT code (160 atoms): 12 s on one H200.", "HSE06 electron–phonon couplings with the band edges in our DFT code (160 atoms): 145 s on one H100.", "DD-r²SCAN in our DFT code: both charges' relaxations, the points of both curves, and the searches for lower electronic states (160 atoms): 244 s on one H100.", "DD-r²SCAN relaxation of the perfect supercell, and band edges in the primitive cell, in our DFT code (160 atoms): 15 s on one H100.", "HISS in our DFT code: both charges' relaxations, the points of both curves, and the searches for lower electronic states (160 atoms): 482 s on one H100.", "HISS relaxation of the perfect supercell, and band edges in the primitive cell, in our DFT code (160 atoms): 33 s on one H200.", "r²SCAN in our DFT code: both charges' relaxations, the points of both curves, and the searches for lower electronic states (160 atoms): 1,116 s on 32 vCPUs (Intel Xeon 6975P-C).", "r²SCAN relaxation of the perfect supercell, and band edges in the primitive cell, in our DFT code (160 atoms): 17 s on 32 vCPUs (AMD EPYC)."]}